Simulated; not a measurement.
{"formula": "ScAl7N8", "space_group": "Cm", "property": "a dopant's or impurity's charge states, levels and formation energy", "of": {"defect": "Se on N's site", "site": ["N", "2a", 0.7005, 0, 0.0034]}, "series": ["Guests on N's site in ScAl7N8 (Cm)", "Se on N's site in different crystals"], "results": {"r²SCAN": {"method": {"name": "r²SCAN supercell at one k-point, searched from several starting structures in PBEsol, corrected for its size, and set against HSE06's band edges, with the energies of the states that are stable or nearly so from a larger supercell of 128 atoms", "program": "VASP 6.6.1 for the supercells and the alignment of the band edges, and our DFT code for the host's permittivities, gap in HSE06 and competing phases, with our own scripts for the search, the relaxations and the size correction", "known_error": "As it's run here, 16 levels of single donors were 0.12 eV from measured ones on average, or 39% of their mean depth. It gave no value for 4 more, which may be the harder ones. The tests of the method as it's run here weren't blind: the calculation, and our rules for which values count, were refined after results on those cases had been seen, though nothing was fitted to them. With earlier builds and no larger supercell, a blind test missed our pass mark on 20 donors, whose depths were 0.15 eV from measured ones on average (75% of the mean depth). Formation energies were checked only for 8 interstitial 3d metals in Si, and were 0.43 eV (16%) from measured ones on average, and mostly too low.", "formation_energies": "They are VASP's, all lowered by 0.12 eV, which is our DFT code's difference from it on single points at a charge of +1, each with its own elements. That is because VASP's PAW files here are lighter."}, "values": {"host_band_gap_in_HSE06_eV": 5.35, "stable_charges": [1, 0], "further_charges_may_be_stable": true, "transition_levels": [{"charges": "+1/0", "rests_on": "the carrier's orbital in the distorted cell without it, which avoids self-interaction", "above_valence_band_eV": 4.9, "below_conduction_band_eV": 0.45, "kind": "electron localised at the defect"}], "formation_energy_with_fermi_level_at_valence_band_top_eV": {"+1": -0.93, "0": 3.97, "-1": 9.89}, "formation_energy_with_fermi_level_in_mid_gap_eV": 1.74, "growth_for_these_energies": {"favours_the_defect": "most", "chemical_potentials_from_elements_at_0_K_eV": {"Se": -2.47, "N": -3.05}, "in_equilibrium_with": ["the phases into which the crystal would decompose, in its place", "solid ScAl₃ from the Materials Project", "solid AlN from the Materials Project", "solid Sc₅Se₆ from Alexandria", "solid ScN from the Materials Project"]}, "unpaired_electrons": {"+1": 0, "0": 1}}, "bader_charges": {"method": "Bader's partition of r²SCAN's density in our DFT code, on VASP's structures and spins, in units of e. They are usually much smaller than formal charges.", "by_the_cell's_charge": {"+1": {"guest": -1.67, "atom_that_it_replaces": -2.49, "nearest_neighbours": [{"element": "Sc", "count": 1, "mean_charge": 1.91, "in_the_perfect_crystal": 1.87}, {"element": "Al", "count": 4, "mean_charge": 2.48, "in_the_perfect_crystal": 2.5}]}}}, "second_code": {"method": "Our DFT code repeated the stable states in r²SCAN as single points on VASP's structures and spins, with its own PAW files and its own energies of the elements. It then searched each for a lower electronic state, with the spin free and the atoms held. The structures, the band edges, any change in a larger supercell and any hydrogen-like estimate are taken from the first calculation, so those aren't checked. For a localised carrier only the closed shell at its structure was repeated, since its energy is taken from that.", "levels_above_valence_band": {"(+1/0)": {"VASP_eV": 4.9, "dft_eV": 4.9, "difference_as_percent_of_the_gap": 0.0}}, "formation_energy_from_the_elements_in_mid_gap": {"VASP_eV": 2.44, "dft_eV": 2.32, "difference_as_percent": -5.0}, "search_by_charge": {"+1": "It found no state more than 0.05 eV lower."}}}, "HSE06": {"method": {"name": "HSE06 supercell at one k-point, with the atoms relaxed from where r²SCAN left them after a search in PBEsol, and corrected for its size, with r²SCAN's changes of energy in a larger supercell of 128 atoms", "program": "Our DFT code, after the semilocal runs in VASP 6.6.1, with our own scripts for the search, the relaxations and the size correction", "known_error": "As it's run here, 19 levels of single donors were 0.10 eV from measured ones on average, or 32% of their mean depth. It gave no value for 1 more, which may be the harder ones. The tests of the method as it's run here weren't blind: the calculation, and our rules for which values count, were refined after results on those cases had been seen, though nothing was fitted to them. With an earlier build of VASP, no larger supercell and the atoms held, a blind test missed our pass mark on 20 donors, whose depths were 0.13 eV from measured ones on average (59% of the mean depth)."}, "values": {"host_band_gap_eV": 5.35, "stable_charges": [1, 0], "further_charges_may_be_stable": true, "transition_levels": [{"charges": "+1/0", "above_valence_band_eV": null, "below_conduction_band_eV": null}]}}, "DD-RSH-CAM": {"method": {"name": "DD-RSH-CAM supercell at one k-point, with the atoms relaxed from where r²SCAN left them after a search in PBEsol, and corrected for its size, with r²SCAN's changes of energy in a larger supercell of 128 atoms", "program": "Our DFT code, after the semilocal runs in VASP 6.6.1, with our own scripts for the search, the relaxations and the size correction", "known_error": "As it's run here, 20 levels of single donors were 0.15 eV from measured ones on average, or 50% of their mean depth, and mostly too deep. The tests of the method as it's run here weren't blind: the calculation, and our rules for which values count, were refined after results on those cases had been seen, though nothing was fitted to them. With an earlier build of VASP, no larger supercell and the atoms held, a blind test missed our pass mark on 17 donors, whose depths were 0.19 eV from measured ones on average (79% of the mean depth)."}, "values": {"host_band_gap_eV": 6.0, "stable_charges": [1, 0], "further_charges_may_be_stable": true, "transition_levels": [{"charges": "+1/0", "above_valence_band_eV": null, "below_conduction_band_eV": null}]}}}, "formation_energy_from_the_elements_in_mid_gap": {"about": "The guest comes from its element at 0 K, and any atom that it replaces returns to its own, so no compound limits their chemical potentials. The Fermi level is in the middle of HSE06's gap, and each method has its own lowest charge there. The elements have r²SCAN's structures and magnetic orders in each method, but for weak moments and moves worth under 0.05 eV, and any change that r²SCAN found in a larger supercell is added in each. Unless it's noted otherwise, the r²SCAN and rev-vdW-DF2 values are VASP's, shifted by our DFT code's difference from it on single points in r²SCAN. The HSE06 value comes from the same code and supercells as its levels, with no dispersion forces. The rev-vdW-DF2 value comes from single points in VASP on r²SCAN's structures and spins, at each charge within 0.5 eV of the lowest in r²SCAN. HSE06's and rev-vdW-DF2's formation energies haven't been checked against measurements.", "r²SCAN": {"program": "VASP, shifted towards our DFT code", "charge": 1, "energy_eV": 2.32}, "HSE06": {"program": "our DFT code", "charge": 1, "energy_eV": 2.05, "by_charge_with_fermi_level_at_valence_band_top_eV": {"+1": -0.62}}, "rev-vdW-DF2": {"program": "VASP, shifted towards our DFT code", "charge": 1, "energy_eV": 2.64}, "agreement": {"on_the_sign": "they agree", "spread_eV": 0.59, "spread_as_percent_of_the_mean_size": 25}}, "explaining_quantities": {"about": "These are for the first supercell, and the charges that came out stable, except those whose energy is only an estimate. Each functional relaxes from the last one's structure, and stops once it's predicted to gain under 8 meV more (16 in r²SCAN, after its first step), so distances may be a few hundredths of an Å off its own minimum, or still the last one's. One k-point can split bonds that should be equal, by as much as 6% for a soft centre in a narrow gap, and so a splitting of that size doesn't show a real distortion. A guest's move off its site may be false too. Orbitals are Kohn–Sham ones at the supercell's one k-point, which misses the band edges, and count from that functional's own valence-band top with no correction for the cell's charge, so they aren't transition levels. The nearest atoms needn't all be bonded.", "host_band_edges_on_r²SCAN's_structure_with_the_mean_potentials_aligned": {"r²SCAN": {"valence_band_top_eV": 0.0, "conduction_band_bottom_eV": 4.67}, "HSE06": {"valence_band_top_eV": -0.62, "conduction_band_bottom_eV": 4.72}}, "host_static_permittivity_in_r²SCAN_principal_values": [8.4, 8.5, 10.1], "r²SCAN": {"moments_and_shares": "within VASP's atomic spheres", "nearest_atoms_of_the_replaced_atom_Å": {"Al": [1.93, 1.93, 1.93, 1.95]}, "by_charge": {"+1": {"nearest_atoms_Å": {"Al": [2.3, 2.31, 2.31, 2.49]}, "guest_off_its_site_Å": 0.09, "largest_move_of_a_host_atom_Å": 0.63, "the_cell's_moment_μB": 0, "highest_filled_orbital": {"eV": 0.02, "percent_on_the_guest": 13}, "lowest_empty_orbital": {"eV": 4.93, "percent_on_the_guest": 1}}, "0": {"nearest_atoms_Å": {"Al": [2.33, 2.33, 2.33, 2.56]}, "guest_off_its_site_Å": 0.12, "largest_move_of_a_host_atom_Å": 0.72, "percent_of_the_trapped_carrier_on_the_guest": 1}}}, "HSE06": {"moments_and_shares": "Hirshfeld's and Voronoi's, in our DFT code", "nearest_atoms_of_the_replaced_atom_Å": {"Al": [1.93, 1.93, 1.93, 1.96]}, "by_charge": {"+1": {"nearest_atoms_Å": {"Al": [2.33, 2.33, 2.33, 2.48]}, "guest_off_its_site_Å": 0.11, "largest_move_of_a_host_atom_Å": 0.64, "the_cell's_moment_μB": 0, "highest_filled_orbital": {"eV": 0.05, "percent_on_the_guest": 17}, "lowest_empty_orbital": {"eV": 5.81, "percent_on_the_guest": 1}}}}, "DD-RSH-CAM": {"moments_and_shares": "Hirshfeld's and Voronoi's, in our DFT code", "nearest_atoms_of_the_replaced_atom_Å": {"Al": [1.93, 1.93, 1.93, 1.96]}, "by_charge": {"+1": {"nearest_atoms_Å": {"Al": [2.33, 2.34, 2.34, 2.49]}, "guest_off_its_site_Å": 0.11, "largest_move_of_a_host_atom_Å": 0.65, "the_cell's_moment_μB": 0, "highest_filled_orbital": {"eV": 0.06, "percent_on_the_guest": 19}, "lowest_empty_orbital": {"eV": 6.77, "percent_on_the_guest": 1}}}}}, "structure": {"host": {"relaxed_in": "r²SCAN", "relaxed_by": "our DFT code", "cell": {"a": 10.037, "b": 6.322, "c": 7.426, "beta": 132.42}, "sites": [["Sc", "2a", 0, 0, 0], ["Al", "2a", 0.0914, 0, 0.6677], ["Al", "2a", 0.5068, 0, 0.0055], ["Al", "2a", 0.5827, 0, 0.6645], ["Al", "4b", 0.2545, 0.253, 0.5017], ["Al", "4b", 0.3413, 0.2476, 0.1728], ["N", "2a", 0.2063, 0, 1.0004], ["N", "2a", 0.2828, 0, 0.6684], ["N", "2a", 0.7005, 0, 0.0034], ["N", "2a", 0.7621, 0, 0.6476], ["N", "4b", 0.0329, 0.2643, 0.1804], ["N", "4b", 0.4455, 0.2523, 0.5034]], "starting_structure": "an ordered model of a disordered alloy, made by putting other elements into a structure from the Materials Project or the Crystallography Open Database and relaxing it with the learned potential PET-OMat"}, "defect_in_r²SCAN": {"supercell_vectors_Å": [[-5.012, 6.322, 5.48], [5.012, 6.322, -5.48], [-5.026, 6.322, -5.484]], "the_16_nearest_atoms_from_the_guest_by_charge_Å": {"+1": [["Al", 0.73, 0.0, -2.19], ["Al", 0.8, -1.87, 1.1], ["Al", 0.8, 1.87, 1.1], ["Al", -2.49, 0.0, 0.01], ["Sc", 3.1, 0.0, -0.02], ["N", -2.52, 0.0, -1.89], ["N", -2.6, -1.54, 1.02], ["N", -2.6, 1.54, 1.02], ["N", 0.2, -3.22, 0.0], ["N", 0.05, -1.61, 2.79], ["N", 0.05, 1.61, 2.79], ["N", 0.2, 3.22, -0.01], ["N", 0.04, -1.62, -2.81], ["N", 0.05, 1.62, -2.81], ["N", 2.57, 0.0, -2.01], ["N", 2.63, -1.7, 1.01]], "0": [["Al", 0.75, 0.0, -2.2], ["Al", 0.84, -1.87, 1.11], ["Al", 0.84, 1.87, 1.11], ["Al", -2.56, 0.0, 0.01], ["Sc", 3.03, -0.01, -0.07], ["N", -2.49, 0.0, -1.9], ["N", -2.58, -1.54, 1.04], ["N", -2.59, 1.54, 1.04], ["N", 0.23, 3.21, -0.01], ["N", 0.23, -3.21, -0.01], ["N", 0.07, -1.61, 2.8], ["N", 0.07, 1.61, 2.8], ["N", 0.06, -1.62, -2.82], ["N", 0.06, 1.62, -2.82], ["N", 2.58, 0.0, -2.1], ["N", 2.65, -1.76, 1.07]]}}}, "notes": {"on all the methods": ["Charges from +1 to −3 were calculated, in a supercell of 64 atoms whose images lie 9.8 Å apart. There, at one mean-value k-point, away from Γ, VASP relaxed 80 defect structures with PBEsol, and then, with r²SCAN, the best at each charge that the defect held. A relaxation stops, often at its first step in the second functional, once it is predicted to gain under 4 meV more in the first or 8 meV in the second (16 after its first step), and that gain is counted. One that runs out of steps may have up to 50 meV left. The size correction (after Kumagai and Oba) uses a static permittivity of 8.4 to 10.1 by axis. Of the structures in PBEsol, 4 began from random distortions on the reported site, at a charge of +1. Where PBEsol left other forms near the best there, the lowest few were relaxed in r²SCAN too. Last, one in PBEsol began from the best structure of a nearby charge. That stage found no clearly lower state that is counted. Each of three sites of N had its own search through the charges. The numbers here are for the site N3, on which the defect costs least in r²SCAN, to within 0.05 eV, at a charge of 0. Of the six sites that N has, only three were calculated.", "The levels on the other sites are only for information, and are from r²SCAN's energies in the first supercell, counted from HSE06's valence-band top. On N4 it costs 1.44 eV more in mid-gap, and has (+1/0) at 4.50 eV. On N5 it costs 1.55 eV more in mid-gap, and has (+1/0) at 4.45 eV.", "Only the nearest neighbours are listed, so longer bonds may be left out.", "An element's sites are numbered in the order in which the structure lists them.", "Every value leaves out spin–orbit coupling, which in r²SCAN hardly changes the host's gap.", "The host was relaxed with its symmetry kept. On a coarser k-mesh that both codes took, VASP's gap with the supercell's PAW files differs from our DFT code's in HSE06 by −0.011 eV (−0.2%), and in DD-RSH-CAM by −0.051 eV (−0.8%). The conduction-band bottom is set by our DFT code's gap, so depths below it from VASP's cells would change by as much against VASP's own.", "DD-RSH-CAM's share of exact exchange comes from the electronic permittivity in r²SCAN, and wasn't made self-consistent. Fitted to the screening in the random-phase approximation on r²SCAN's bands, its inverse range is 1.42 Å⁻¹.", "The search can still miss a lower structure. In 91 settled defects of a random sample, twelve further random starting structures at each charge that they held lowered the least energy at some Fermi level by over 0.1 eV in 11, in r²SCAN's first supercell. The median of those falls was 0.4 eV (17% of the gap), and the largest 1.9 eV. Counting unstable charges too, 27 of 424 states fell by over 0.1 eV. This record's values include no such further random structures.", "To scale any error here, 0.1 eV is 1.9% of this crystal's gap in HSE06. The tests and other runs of ours that the methods' notes cite mostly used earlier builds of the programs."], "on r²SCAN": ["Aligned by the mean electrostatic potential, HSE06's valence-band top lies 0.62 eV below r²SCAN's, and its conduction-band bottom 0.05 eV above r²SCAN's, whose gap is 4.67 eV with the supercell's settings. Unless it is said below, a deep level stays put while those edges move, so its depth changes by that edge's shift.", "With r²SCAN, VASP also relaxed the states that are stable or nearly so in a larger supercell, of 128 atoms whose images lie 11.9 Å apart, and corrected them likewise. That changed their energies by −0.09 eV at +1, +0.28 eV at 0 with the electron trapped and +0.01 eV at 0 with the electron trapped in another way. The results include those changes, while the structures are the first cell's. Any other charge takes the change of the nearest one that was repeated without a trapped carrier. Counting from the valence-band top, the first cell alone gave (+1/0) at 4.53 eV. A still larger cell might move (+1/0) by up to as much again, either way.", "At the level (+1/0) the electron is localised on a single Sc (one with 4 N and 1 Se neighbours). Its energy is taken from the orbital that it fills, in the distorted cell with that orbital empty, since r²SCAN would spread it out, and moves with the conduction-band bottom from r²SCAN to HSE06. It isn't known whether the defect can turn negative, since no starting structure put a second electron into the first one's distortion.", "At a charge of +1, it has 4 Al at 2.30 to 2.49 Å and 1 Sc at 3.10 Å, where N had 4 Al at 1.93 to 1.95 Å and 1 Sc at 3.02 Å. At a charge of 0 the defect has the localised electron. 85% of its orbital is on one Sc. The Sc's 4 bonds to N, of 2.04 to 2.15 Å, lengthen by between 0.02 and 0.20 Å, and its bond to Se, of 3.10 Å, shortens by 0.07 Å.", "These energies put the crystal 84 meV per atom above its competing phases of other formulas, so it is taken as level with them, which narrows the chemical potentials' range or fixes them.", "At a charge of 0 the defect can capture a hole from the valence-band top, which frees 4.90 eV. That relaxation includes its change of −0.10 eV from the first supercell to the larger one in r²SCAN, since that cell changed the two charges' energies unequally. Of the first supercell's 0.69 eV, 0.23 eV is the correction for the cell's size, mostly for the ions' polarisation beyond it. The motion and its forces are only those within the cell. By the forces that set off that motion, the phonons' mean energy is 77 meV, and so the Huang–Rhys factor is 7.6. That makes the band 0.50 eV wide at half its height in the cold, and 0.53 eV at 300 K. The two states' parabolas cross 7.9 eV up, which is the classical barrier to capture without light. Any error in HSE06's gap passes into these energies. Stiff modes rule the phonons' mean energy, so the Huang–Rhys factor is a lower bound. The hole is taken from its band's edge, though by this method it first traps itself in this crystal, by 0.40 eV, which would lower the zero-phonon line by as much. In our tests of an earlier version of this method in GaN, emission peaks were 0.15 to 0.9 eV too low, or 4 to 26% of its gap.", "With the Fermi level at the valence-band top, the formation energy is 15.87 eV at a charge of −2 and 21.88 eV at −3. By these runs those charges are never stable, and in a larger cell the defect may not keep them.", "N₂ is taken as no richer than at 1000 K and 1 bar, and all else is at 0 K. With the Fermi level less than 0.93 eV above the valence-band top its energy is below zero, so it would form until it had pushed the Fermi level back. No growth is in equilibrium with so unstable a crystal. ", "The supercell's shape and volume were held, and the strain around this Se reaches its images, so the formation energies may be too high or too low.", "HSE06 often makes so wide a gap too narrow, by a few tenths of an eV or, in the widest, by over 2 eV, so levels may lie further from one edge or both than is given, and one just inside the true gap may be missed. The edges' error also passes into the formation energies of charged states, and of those with a shallow or localised carrier.", "The chemical potentials rest on energies at 0 K in r²SCAN, by our DFT code, of the elements, the host and any competing phases, each relaxed within its symmetry and searched for lower magnetic states in small cells. Those phases were picked from lists of known and predicted crystals by earlier calculations and learned potentials' estimates, so one may have been missed. Unmeasured cells that seem to be only the host with a little of the guest weren't counted.", "The potentials depend on a compound of which our lists have no measured structure. If it isn't really so stable, the defect would usually cost less."], "on HSE06": ["Our DFT code then relaxed the perfect cell and six of the defect's structures in HSE06, on the same lattice. The perfect cell's atoms moved by up to 0.01 Å, which gained 0.01 eV, and the defect's structures were given the same moves beforehand. The valence-band top and the gap of 5.35 eV are HSE06's by our DFT code for the crystal's own cell, whose atoms were relaxed likewise, but on a k-mesh and with its symmetry kept. That hardly changed the gap.", "At each structure's end our DFT code searched for a lower electronic state, with the net spin free. The atoms were held in that search, so it can miss a state that is lower only once they have moved. For the states that count it found none more than 0.03 eV lower.", "With r²SCAN, VASP also relaxed the states that are stable or nearly so in a larger supercell, of 128 atoms whose images lie 11.9 Å apart, and corrected them likewise. That changed their energies by −0.09 eV at +1 and +0.28 eV at 0. HSE06 wasn't run in that cell, and its energies at those charges are given the same changes. A still larger cell might move a level by up to as much again, either way. Any other charge takes the change of the nearest one that was repeated without a trapped carrier. Where its own electron is spread and not trapped, that state takes the change of the one without it.", "As the Fermi level rises through the gap, the defect's charge goes from +1 to 0. (+1/0) isn't settled: at a charge of 0, the study in r²SCAN, with self-interaction taken out, traps its electron, and the hybrid binds it less than that study does, and by under 0.6 eV if at all, starting from a structure from that study. It isn't known whether the defect can turn negative.", "Counting from the valence-band top, the study from r²SCAN's energies, in the same gap, has (+1/0) at 4.90 eV. That study's energy at a charge of 0 isn't plain r²SCAN's, whose self-interaction tends to spread a carrier. The trapped electron's energy is taken from its orbital, as calculated in the same structure without that carrier.", "At a charge of +1, it has 4 Al at 2.33 to 2.48 Å and 1 Sc at 3.12 Å, where N had 4 Al at 1.93 to 1.95 Å and 1 Sc at 3.02 Å.", "The defect's own relaxation in HSE06 gained 0.01 eV at +1, 0.01 eV at −1, 0.02 eV at −2 and 0.02 eV at −3. With self-interaction taken out, the study in r²SCAN traps an electron 0.45 eV from the conduction-band bottom, at a charge of 0. Methods can differ by half an eV or more on such a carrier, even on one structure.", "These further numbers aren't settled. A state at a charge of 0 isn't counted, since a carrier is bound less than in r²SCAN with its self-interaction taken out. If it is counted, then by HSE06's own states, at +1, 0, −1, −2 and −3, (+1/0) lies 0.17 eV inside the conduction band.", "No starting structure put a second electron into the first one's distortion, so a state with two may lie lower than any here, which would deepen its level or add one.", "HSE06 often makes so wide a gap too narrow, by a few tenths of an eV or, in the widest, by over 2 eV, so levels may lie further from one edge or both than is given, and one just inside the true gap may be missed."], "on DD-RSH-CAM": ["Our DFT code then relaxed the perfect cell and seven of the defect's structures in DD-RSH-CAM, on the same lattice. The perfect cell's atoms moved by up to 0.01 Å, which gained 0.01 eV, and the defect's structures were given the same moves beforehand. The valence-band top and the gap of 6.00 eV are DD-RSH-CAM's by our DFT code for the crystal's own cell, whose atoms were relaxed likewise, but on a k-mesh and with its symmetry kept. That hardly changed the gap. DD-RSH-CAM's share of exact exchange falls from 100% at short range to 22% at long range, which is the inverse of the crystal's electronic permittivity, and is half way between at 0.3 Å.", "At each structure's end our DFT code searched for a lower electronic state, with the net spin free. The atoms were held in that search, so it can miss a state that is lower only once they have moved. For the states that count it found none more than 0.03 eV lower.", "With r²SCAN, VASP also relaxed the states that are stable or nearly so in a larger supercell, of 128 atoms whose images lie 11.9 Å apart, and corrected them likewise. That changed their energies by −0.09 eV at +1 and +0.28 eV at 0. DD-RSH-CAM wasn't run in that cell, and its energies at those charges are given the same changes. A still larger cell might move a level by up to as much again, either way. Any other charge takes the change of the nearest one that was repeated without a trapped carrier. Where its own electron is spread and not trapped, that state takes the change of the one without it.", "As the Fermi level rises through the gap, the defect's charge goes from +1 to 0. (+1/0) isn't settled: at a charge of 0, the study in r²SCAN, with self-interaction taken out, traps its electron, and the hybrid binds it less than that study does, and by under 0.6 eV if at all, starting from a structure from that study. It isn't known whether the defect can turn negative.", "Counting from the valence-band top, the study from r²SCAN's energies, in HSE06's gap of 5.3 eV, has (+1/0) at 4.90 eV. That puts (+1/0) 0.45 eV below HSE06's conduction-band bottom. That study's energy at a charge of 0 isn't plain r²SCAN's, whose self-interaction tends to spread a carrier. The trapped electron's energy is taken from its orbital, as calculated in the same structure without that carrier.", "At a charge of +1, it has 4 Al at 2.33 to 2.49 Å and 1 Sc at 3.12 Å, where N had 4 Al at 1.93 to 1.96 Å and 1 Sc at 3.02 Å.", "The defect's own relaxation in DD-RSH-CAM gained 0.02 eV at +1, 0.01 eV at −1, 0.03 eV at −2 and 0.04 eV at −3. With self-interaction taken out, the study in r²SCAN traps an electron 0.45 eV from the conduction-band bottom, at a charge of 0. Methods can differ by half an eV or more on such a carrier, even on one structure.", "These further numbers aren't settled. A state at a charge of 0 isn't counted, since a carrier is bound less than in r²SCAN with its self-interaction taken out. If it is counted, then by DD-RSH-CAM's own states, at +1, 0, −1, −2 and −3, (+1/0) lies 0.13 eV inside the conduction band.", "No starting structure put a second electron into the first one's distortion, so a state with two may lie lower than any here, which would deepen its level or add one."]}, "run_times": ["HSE06 single point, with a search for lower states, in our DFT code (64 atoms): 113 s on 8 vCPUs (AMD EPYC).", "HSE06 relaxation, with a search for lower states, in our DFT code, 7 runs (64 atoms): 65 to 971 s each on 8 vCPUs (AMD EPYC, Intel Xeon).", "HSE06 band edges of the host in our DFT code (16 atoms): 15 s on 16 vCPUs (AMD EPYC).", "HSE06 relaxation of the host's own cell in our DFT code (16 atoms): 73 s on 8 vCPUs (Intel Xeon).", "HSE06 band edges of the host in our DFT code (16 atoms): 43 s on 8 vCPUs (AMD EPYC).", "DD-RSH-CAM single point, with a search for lower states, in our DFT code (64 atoms): 198 s on 8 vCPUs (AMD EPYC).", "DD-RSH-CAM relaxation, with a search for lower states, in our DFT code, 8 runs (64 atoms): 95 to 1,611 s each on 8 vCPUs (AMD EPYC, Intel Xeon).", "DD-RSH-CAM band edges of the host in our DFT code (16 atoms): 23 s on 16 vCPUs (AMD EPYC).", "DD-RSH-CAM relaxation of the host's own cell in our DFT code (16 atoms): 127 s on 8 vCPUs (Intel Xeon).", "DD-RSH-CAM band edges of the host in our DFT code (16 atoms): 192 s on 8 vCPUs (Intel Xeon).", "HSE06 single point of a reference in our DFT code, 2 runs (2 to 3 atoms): 8 to 26 s each on 8 vCPUs (AMD EPYC).", "r²SCAN single point, with a search for lower states, in our DFT code, 3 runs (64 atoms): 20 to 47 s each on 8 vCPUs (AMD EPYC).", "r²SCAN single point of a reference in our DFT code, 2 runs (2 to 3 atoms): 3 to 4 s each on 8 vCPUs (AMD EPYC)."]}